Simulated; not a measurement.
{"guest": "Ti", "face": "Ir(100)", "about": "Ti in place of Ir, from the face inwards. That bears on whether it gathers at the face of a growing film of Ir, or is buried in it. The real clean face rebuilds into a denser layer, for which this cell has no room.", "method": "Plane-wave PAW DFT in VASP 6.6.1, with its usual datasets at 450 eV. rev-vdW-DF2 made the structures, from the proposals of the learned potential PET-MAD. RPBE, BEEF-vdW and r²SCAN+rVV10 are single points on those, with all lengths scaled to each one's own lattice. The face is an ideal one, in a small cell with no other defect, and energies are electronic unless they say otherwise. The slab is Ir48, 9.6 Å thick with its lowest 16 atoms held, in a cell of 0.60 nm² by 23.2 Å. Its k-mesh is 3×3 for structures and 5×5 for energies, which are extrapolated from a Gaussian smearing of 0.2 eV, and have a dipole correction. The slab's runs have no spin, and each state was tested for a magnet from one start in rev-vdW-DF2. Against rev-vdW-DF2's, lengths are +0.7% in RPBE, +0.6% in BEEF-vdW, -0.4% in r²SCAN+rVV10. The guest is counted from solid Ti, and the atom that it replaces from solid Ir.", "search": "One Ir atom was replaced in each of 3 of its planes. At each site, PET-MAD relaxed 32 starts up to 1.5 Å off the site, and DFT the lowest one or two that stayed within 2.4 Å of it and left the other atoms on theirs. Any structure in which whole planes of the film had slid was set aside, even if lower, since these values are for the unfaulted film. The guest may be lower between the atoms, on top of the face, or where a neighbour has filled the site, none of which is sought here, and nor is any barrier.", "known_errors": ["Our check against measurements, mostly quoted ones, had only lone atoms in pure metals, with no halogen and only two on a lattice site. It added the interstitials' zero-point energies. For the deepest H's energy against the enthalpy of solution in the bulk, in 14 cases (H), rev-vdW-DF2 was off by a mean 0.11 eV (24% of their mean size), and by 21% in the changes between them, which met our mark. The first figure is 42% in RPBE, 52% in BEEF-vdW and 23% in r²SCAN+rVV10. For the face's state against the deepest, beside the enthalpy of segregation, in 15 cases (C, S, Si and H), rev-vdW-DF2 was off by a mean 0.29 eV (23% of their mean size), and by 56% in the changes between them, which missed our mark. The first figure is 25% in RPBE, 25% in BEEF-vdW and 30% in r²SCAN+rVV10. Those on a lattice site were off by 0.70 eV (50%) and 0.75 eV (79%), against measurements that we had marked beforehand as weak.", "In random samples, the differences between a case's states and tops moved by a mean 0.01 eV (1% of their mean size) and at most 0.10 eV, in 174 cases, with two more k-points each way in rev-vdW-DF2. Lone atoms' formation energies then moved by a mean 0.01 eV (1% of their mean size) and at most 0.14 eV, in 171 cases. The Bader charges' grid wasn't tested.", "Our DFT code, a second code with its own datasets, differed on the energies between states and tops by a mean 0.02 eV (1% of their mean size) and at most 0.14 eV, in 122 cases, and in r²SCAN+rVV10 by a mean 0.02 eV (1% of their mean size) and at most 0.15 eV, in 122 cases. It didn't repeat the formation energies.", "On lattice sites, a larger slab moved those differences in rev-vdW-DF2 by a mean 0.11 eV (13% of their mean size) and at most 0.53 eV, in 18 cases, and the formation energies by a mean 0.09 eV (5% of their mean size) and at most 0.59 eV, in 20 cases.", "Between the atoms, a larger slab moved those differences in rev-vdW-DF2 by a mean 0.08 eV (4% of their mean size) and at most 0.37 eV, in 9 cases, and the formation energies by a mean 0.05 eV (4% of their mean size) and at most 0.20 eV, in 9 cases.", "With three times the starts, on the same potential, 1 of 119 states and 1 of 15 tops were new or over 0.05 eV lower."], "sites": [{"site_under_the_outermost_atoms_Å": 0.0, "the_guest_lies": "in the site", "formation_energy_eV": {"rev-vdW-DF2": -2.29, "RPBE": -2.14, "BEEF-vdW": -2.14, "r²SCAN+rVV10": -2.44, "range": "0.30 eV, 13% of their mean size", "signs": "agree"}, "energy_over_that_at_3.8_Å_eV": {"rev-vdW-DF2": 0.11, "RPBE": 0.18, "BEEF-vdW": 0.18, "r²SCAN+rVV10": 0.14, "range": "0.07 eV, 46% of their mean size", "signs": "agree"}, "in_rev-vdW-DF2": {"move_off_the_site_Å": 0.11, "height_over_the_clean_face's_outermost_atoms_Å": 0.11, "nearest_neighbours_Å": {"Ir": [2.68, 2.68, 2.68, 2.68, 2.77, 2.77, 2.77, 2.77]}, "bader_charge_e": 1.37, "largest_move_of_a_film_atom_Å": 0.06, "it_and_its_neighbours_Å": "Ti 0.00 0.00 0.11; Ir -1.90 0.00 -1.78; Ir 0.00 -1.90 -1.78; Ir 0.00 1.90 -1.78; Ir 1.90 0.00 -1.78; Ir -1.96 -1.96 0.00; Ir -1.96 1.96 0.00; Ir 1.96 -1.96 0.00; Ir 1.96 1.96 0.00"}}, {"site_under_the_outermost_atoms_Å": 1.8, "the_guest_lies": "in the site", "formation_energy_eV": {"rev-vdW-DF2": -2.85, "RPBE": -2.77, "BEEF-vdW": -2.8, "r²SCAN+rVV10": -3.08, "range": "0.31 eV, 11% of their mean size", "signs": "agree"}, "energy_over_that_at_3.8_Å_eV": {"rev-vdW-DF2": -0.46, "RPBE": -0.45, "BEEF-vdW": -0.47, "r²SCAN+rVV10": -0.5, "range": "0.05 eV, 11% of their mean size", "signs": "agree"}, "in_rev-vdW-DF2": {"move_off_the_site_Å": 0.06, "height_over_the_clean_face's_outermost_atoms_Å": -1.77, "nearest_neighbours_Å": {"Ir": [2.6, 2.6, 2.6, 2.6, 2.73, 2.73, 2.73, 2.73, 2.77, 2.77, 2.77, 2.77]}, "bader_charge_e": 1.45, "largest_move_of_a_film_atom_Å": 0.03, "it_and_its_neighbours_Å": "Ti 0.00 0.00 -1.77; Ir 1.90 0.00 0.00; Ir 0.00 -1.90 0.00; Ir -1.90 0.00 0.00; Ir 0.00 1.90 0.00; Ir 1.93 -1.93 -1.83; Ir -1.93 -1.93 -1.83; Ir -1.93 1.93 -1.83; Ir 1.93 1.93 -1.83; Ir 0.00 1.92 -3.76; Ir -1.92 0.00 -3.76; Ir 1.92 0.00 -3.76; Ir 0.00 -1.92 -3.76"}}, {"site_under_the_outermost_atoms_Å": 3.8, "the_guest_lies": "in the site", "formation_energy_eV": {"rev-vdW-DF2": -2.4, "RPBE": -2.32, "BEEF-vdW": -2.32, "r²SCAN+rVV10": -2.59, "range": "0.27 eV, 11% of their mean size", "signs": "agree"}, "in_rev-vdW-DF2": {"move_off_the_site_Å": 0.02, "height_over_the_clean_face's_outermost_atoms_Å": -3.79, "nearest_neighbours_Å": {"Ir": [2.7, 2.7, 2.7, 2.7, 2.73, 2.73, 2.73, 2.73, 2.73, 2.73, 2.73, 2.73]}, "bader_charge_e": 1.43, "largest_move_of_a_film_atom_Å": 0.03, "it_and_its_neighbours_Å": "Ti 0.00 0.00 -3.79; Ir 0.00 -1.92 -5.68; Ir -1.92 0.00 -5.68; Ir 1.92 0.00 -5.68; Ir 0.00 1.92 -5.68; Ir 1.93 -1.93 -3.77; Ir -1.93 -1.93 -3.77; Ir 1.93 1.93 -3.77; Ir -1.93 1.93 -3.77; Ir 1.91 0.00 -1.83; Ir 0.00 1.91 -1.83; Ir 0.00 -1.91 -1.83; Ir -1.91 0.00 -1.83"}}], "run_times": ["a search with the learned potential PET-MAD, 4 runs (48 atoms): 36 to 56 s each on 16 vCPUs (AMD EPYC).", "rev-vdW-DF2 single point on a slab in our DFT code, 4 runs (48 atoms): 38 to 194 s each on 16 vCPUs (AMD EPYC, Intel Xeon).", "r²SCAN+rVV10 single point on a slab in our DFT code, 4 runs (48 atoms): 116 to 271 s each on 16 vCPUs (AMD EPYC, Intel Xeon)."]}